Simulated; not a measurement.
{"formula": "AgPd(IO3)3", "space_group": "P-1", "property": "the paramagnet's gap, local moments and mass enhancement, from its d electrons' repulsion", "method": {"name": "DFT+DMFT, starting from the crystal as relaxed in r²SCAN", "program": "w2dynamics 1.1.5; Quantum ESPRESSO 7.5; TRIQS 4.0.2", "settings": {"double_counting": "following", "kelvin": 600, "anion_u": true}, "run_in": "r²SCAN+DMFT at 600 K", "by_quantity": ["band gap: r²SCAN+DMFT at 600 K, paramagnetic"], "in_general": "Dynamical mean-field theory solves open d shells' density–density repulsion by quantum Monte Carlo, without magnetic order, spin–orbit coupling or correlations between atoms. It starts from DFT, with a fixed U lowering anions' p levels. U is from linear response (±0.5 eV), and J 70% of the atom's. Gaps are mostly within 1 eV of measurement (Fe₂O₃'s is nearly doubled), γ within about threefold. Some Mott insulators stay metallic. Its bands are r²SCAN's, or PBEsol's if that loop fails, lets a d count run away or loses a high spin. In our tests its gaps on r²SCAN's and PBEsol's bands differed by up to about 0.8 eV, either way. On r²SCAN's its γ was lower in 9 of 10 metals, typically by 15%, and so further below measurement in 8. On r²SCAN's bands over a third of the high-spin oxides of Mn, Fe and Co didn't settle, and so got no values. On PBEsol's, the fluoride MnF₂'s gap is 2 to 4 eV too narrow. Quantum ESPRESSO gives the bands and U. TRIQS gives the orbitals and lattice sums, and w2dynamics the Monte Carlo, which TRIQS repeats. Our own scripts run the loop, fit the self-energy, and derive gaps, masses and γ.", "caveats": ["A broad band may give none, though it holds many states. The gap is found from a self-energy that is continued from imaginary frequencies, so gaps that differ by under about 0.4 eV may differ only by noise.", "Hund's coupling, the double counting and the use of a U on anions were chosen here to suit measured gaps, masses and heat capacities, perhaps including this crystal's."]}, "structure": {"cell": {"a": 7.385, "b": 8.078, "c": 8.519, "alpha": 63.18, "beta": 76.7, "gamma": 82.74}, "sites": [["Ag", "2i", 0.3085, 0.164, 0.1635], ["Pd", "1a", 0, 0, 0], ["Pd", "1b", 0, 0, 0.5], ["I", "2i", 0.2588, 0.6448, 0.7632], ["I", "2i", 0.2815, 0.2054, 0.5992], ["I", "2i", 0.3045, 0.7114, 0.2145], ["O", "2i", 0.0817, 0.2222, 0.7703], ["O", "2i", 0.107, 0.861, 0.7236], ["O", "2i", 0.137, 0.2272, 0.438], ["O", "2i", 0.2198, 0.56, 0.0018], ["O", "2i", 0.2724, 0.9329, 0.014], ["O", "2i", 0.3253, 0.4466, 0.5065], ["O", "2i", 0.3319, 0.828, 0.3469], ["O", "2i", 0.4512, 0.3282, 0.8649], ["O", "2i", 0.4781, 0.764, 0.6874]], "relaxed_in": "r²SCAN", "starting_structure": "a measured one from the Crystallography Open Database"}, "values": {"paramagnet's_state_by_DMFT_(insulator_semimetal_bad_metal_damped_metal_or_Fermi_liquid)": "insulator", "paramagnet's_gap_by_DMFT_in_eV": 1.5, "magnetic_ions'_share_of_the_states_at_the_poorer_edge_of_the_gap_by_DMFT_taken_as_0_if_there_is_no_gap_or_a_wide_band_sets_it_in_%": 0, "mass_enhancement_by_DMFT": null, "electronic_heat_capacity_coefficient_γ_by_DMFT_per_formula_unit_in_mJ/(mol_K²)": null, "paramagnet's_largest_lasting_local_moment_along_one_axis_by_DMFT_in_μB": 0.0, "largest_instantaneous_local_moment_along_one_axis_by_DMFT_in_μB": 0.76}, "notes_on_the_results": {"notes": ["DFT+DMFT of the paramagnet at 600 K, by w2dynamics and TRIQS on Quantum ESPRESSO's r²SCAN bands without spin (with a GGA's pseudopotentials). A fixed U, from linear response in other compounds, acts on the p shells: 3 eV on I and 8 eV on O. The d shells have U from linear response in PBEsol and J at 70% of the free atom's: 4.3 and 0.70 eV for Pd1; 4.3 and 0.70 eV for Pd2. Those of Ag have too few states just above or just below the Fermi level to count as open, and were left as bands.", "The paramagnet is an insulator, with a gap of 1.5 eV, where the bands have a gap of 1.6 eV. In their nearest 0.5 eV, the main bodies of states are 8% Pd1 d and 4% Pd2 d on the filled side and 32% Pd1 d and 31% Pd2 d on the empty one. Most estimates of the gap, from different parts of the samples, lie between 1.3 and 1.7 eV.", "Pd1's d shell holds 8.57 electrons with its share of the bonds (8.54 in the bands), and that number fluctuates by ±0.65. Electrons in each orbital, lowest level first (x and y lie about along the site's four shortest bonds): dxy 1.99; mixed 1.99; mixed 2.00; dz² 1.96; dx²−y² 0.63.", "Pd1's moment is 0.74 μB at any instant, as a root mean square along one axis, and 0.02 μB of that lasts rather than being screened. Its d states peak at about −2.0 and +1.2 eV from the middle of the gap.", "Pd2's d shell holds 8.56 electrons with its share of the bonds (8.53 in the bands), and that number fluctuates by ±0.66. Electrons in each orbital, lowest level first (x and y lie about along the site's four shortest bonds): dxy 1.99; mixed 1.99; mixed 1.99; dz² 1.95; dx²−y² 0.64.", "Pd2's moment is 0.76 μB at any instant, as a root mean square along one axis, and 0.02 μB of that lasts rather than being screened. Its d states peak at about −2.4 and +0.9 eV from the middle of the gap. Peaks that lie over 1 eV away are rough, and may merge. A broad band may give none, though it holds many states. The gap is found from a self-energy that is continued from imaginary frequencies, so gaps that differ by under about 0.4 eV may differ only by noise."]}, "run_times": {"this_calculation": ["Quantum ESPRESSO, DFPT@PBEsol linear-response Hubbard U with its ground state (28 atoms, 2 perturbed atoms, coarse k- and q-meshes): 11 min on 16 vCPUs (Intel Xeon)."]}}